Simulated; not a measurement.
{"formula": "Cr2C", "space_group": "Pbcn", "property": "surface energy and work function", "of": {"face": "(0 2 3)", "termination": "Cr2C, with Cr2C at 1.43 Å beneath it as cut"}, "method": {"name": "r²SCAN on a slab", "program": "dft", "known_error": "In our r²SCAN tests on four faces of Fe and Ni, work functions were 0.25 to 1.0 eV too low, and Fe's mean surface energy matched measurement; other magnets' are untested."}, "notes": ["The slab was started in the crystal's magnetic order, and no other was tried at the face.", "The surface stress is rough: in our test on one face of a metal, it went from 0.8 to 1.9 N/m with the mesh and the thickness.", "The moments are sizes, for each element's outermost atoms, however deep those lie. Each is within a sphere whose radius is about 0.4 of its atom's shortest bond, so a change in that bond at the face changes the value by that alone.", "The cut breaks 54.2 Cr–Cr (2.55 to 2.99 Å) and 18.1 Cr–C (1.99 to 2.02 Å) bonds per nm², for the two new faces together.", "The slab is bare and stoichiometric. A learned potential (PET-OMat) chose its cut and starting positions, from which r²SCAN relaxed it. A reconstruction may have been missed, and no other thickness was tried.", "The remaining notes are on the crystal's structure and ground state.", "r²SCAN puts the magnetic metals Cr, Fe and Co too low in energy beside many of their compounds, so one that has been made can seem unstable, most of all where that element is among its competing phases.", "r²SCAN can give a metal moments that are too large, or that the real one lacks, and can choose the wrong order."], "caution": "The crystal's structure or ground state is in some doubt; see the notes after the results.", "structure": {"cell": {"a": 4.524, "b": 5.611, "c": 4.99}, "sites": [["Cr", "8d", 0.2381, 0.103, 0.0741], ["C", "4c", 0, 0.3558, 0.25]], "relaxed_in": "r²SCAN", "starting_structure": "a calculated one from the Alexandria database", "slab": {"atoms": 96, "thickness_A": 11.4, "surface_cell": {"a": 4.52, "b": 19.57, "gamma": 90.0}}}, "values": {"surface_energy_J_per_m2": 2.87, "work_function_eV": 3.99, "tensile_surface_stress_averaged_over_directions_N_per_m": -0.2, "outer_atoms_move_out_from_slab_middle_A": {"Cr": -0.04, "C": {"least": -0.14, "greatest": -0.04}}, "moment_within_spheres_of_topmost_atoms_μB": {"Cr": 2.58}, "their_moment_within_spheres_in_the_crystal_μB": {"Cr": 1.88}}, "ground_state": {"method": "r²SCAN", "program": "dft", "energy_above_hull_meV_per_atom": 5, "magnetic_order": "antiferromagnetic"}, "notes_on_the_results": {"notes": ["The remaining notes are on the crystal's structure and ground state.", "Learned potentials relaxed some other structures of this formula and put them higher, and DFT didn't calculate them, so one may still be lower."]}, "run_times": {"this_property": ["The learned potential PET-OMat, first guess at the structure, which DFT may not use (12 atoms): 7 s on 4 vCPUs (AMD EPYC).", "The learned potential PET-OMat, screening and relaxations of candidate slabs, 3 runs (at most 96 atoms): from 42 s (1 face) to 3.4 min (13 faces) on 16 vCPUs (AMD EPYC), summing to 4.9 min.", "r²SCAN relaxation in a fixed cell, 3 runs (spin-polarised, cell with vacuum): from 55 s (24 atoms, 64 k-points, 7 steps) to 8.5 min (96 atoms, 16 k-points, 10 steps) on 16 vCPUs, summing to 13 min.", "r²SCAN single point, 6 runs (spin-polarised): from 36 s (12 atoms, 1,584 k-points) to 5.1 min (96 atoms, 36 k-points, cell with vacuum) on 16 vCPUs (AMD EPYC), summing to 13 min.", "Together these used 8.1 vCPU-hours.", "These runs were for 3 cuts of its faces together."]}}